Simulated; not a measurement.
{"formula": "Hg3Se2Cl2", "space_group": "I2_13", "property": "point defect", "of": {"defect": "interstitial Cl"}, "method": {"name": "r²SCAN+rVV10 supercell at one k-point, searched from several starting structures in PBEsol, corrected for its size, and set against HSE06's band edges", "program": "VASP 6.6.1, with our DFT code for the band edges and the permittivity, and pydefect 0.10.1 for the correction"}, "notes": ["Charges from +1 to −1 were calculated, in a supercell of 56 atoms whose images lie 12.8 Å apart. There, at one mean-value k-point, away from Γ, VASP relaxed nine defect structures with PBEsol, and then, with r²SCAN+rVV10, the best at each charge that the defect held. A relaxation stops, often at its first step in the second functional, once it is predicted to gain under 4 meV more in the first or 8 meV in the second, and that gain is counted. One that runs out of steps may have up to 50 meV left. The size correction (after Kumagai and Oba) uses a static permittivity of 14.2.", "Only its likeliest places were calculated, so a lower one may have been missed. Only the nearest neighbours are listed, so longer bonds may be left out. HSE06 often makes so wide a gap too narrow, by a few tenths of an eV or, in the widest, by over 2 eV, so levels may lie further from one edge or both than is given, and one just inside the true gap may be missed. The edges' error also passes into the formation energies of charged states, and of those with a shallow or localised carrier.", "The remaining notes are on the crystal's structure and ground state.", "The gap in r²SCAN+rVV10 is typically 20 to 30% too narrow, by our tests."], "caution": "Some of these results are doubtful; see the notes after them.", "structure": {"cell": {"a": 9.058}, "sites": [["Hg", "12b", 0.3084, 0, 0.25], ["Se", "8a", 0.2768, 0.2768, 0.2768], ["Cl", "8a", 0.0189, 0.0189, 0.0189]], "relaxed_in": "r²SCAN+rVV10", "starting_structure": "a measured one from the Crystallography Open Database"}, "values": {"host_band_gap_eV": 2.89, "stable_charges": [1, -1], "transition_levels": [{"charges": "+1/-1", "above_valence_band_eV": 2.1, "below_conduction_band_eV": 0.79}], "formation_energy_with_fermi_level_at_valence_band_top_eV": {"+1": -0.17, "-1": 4.03}, "formation_energy_with_fermi_level_in_mid_gap_eV": 1.28, "growth_for_these_energies": {"favours_the_defect": "most", "chemical_potentials_from_elements_at_0_K_eV": {"Cl": -1.2}, "in_equilibrium_with": ["Cl₂ gas at 1000 K and 1 bar"]}, "opposite_growth": {"chemical_potentials_from_elements_at_0_K_eV": {"Cl": -1.55}, "in_equilibrium_with": ["elemental Hg", "solid HgSe from the Materials Project"], "adds_to_formation_energy_eV": 0.35}}, "ground_state": {"method": "r²SCAN+rVV10", "program": "our DFT code", "energy_above_hull_meV_per_atom": 0, "magnetic_order": "none"}, "notes_on_the_results": {"notes": ["Aligned by the mean electrostatic potential, HSE06's valence-band top lies 0.39 eV below r²SCAN+rVV10's, and its conduction-band bottom 0.28 eV above r²SCAN+rVV10's, whose gap is 2.21 eV with the supercell's settings. These values leave out spin–orbit coupling, which narrows the ground state's gap by 0.02 eV. Unless it is said below, a deep level stays put while those edges move, so its depth changes by that edge's shift.", "The level (+1/−1) takes more than one electron at once (negative U), and there the charge 0 lies 0.43 eV higher with its electron self-trapped (and its self-interaction taken out).", "At a charge of −1, it has 4 Hg at 2.84 to 2.96 Å, 2 Se at 2.95 Å and 2 Cl at 3.12 Å, and 2 Se atoms have moved 0.7 Å away from it. At a charge of +1, it has 1 Se at 2.22 Å, and one Se atom has moved 1.1 Å away from it.", "From its element at 0 K, whatever else that would form, it costs 1.20 eV less.", "At a charge of −1 at least one starting structure didn't settle, or rearranged the whole cell, and is left out.", "These further numbers aren't settled. The distortion that traps the electron costs 0.84 eV, so that its light would peak at 1.70 eV.", "With the Fermi level at the valence-band top, the formation energy is 2.37 eV at a charge of 0. By these runs that charge is never stable.", "Cl₂ is taken as no richer than at 1000 K and 1 bar, and all else is at 0 K. With the Fermi level less than 0.17 eV above the valence-band top its energy is below zero, so it would form until it had pushed the Fermi level back."], "on_the_method": {"known_error": "This sort of defect wasn't checked systematically, but donors' levels deeper than 0.1 eV were 0.4 eV from measured ones on average, and anion vacancies' 0.6 eV; formation energies were 0.5 eV off for Schottky and Frenkel pairs, nearly all in halides, and a like calculation of neutral oxygen vacancies was 0.8 eV off."}}, "run_times": {"this_property": ["Our DFT code, r²SCAN single point, 2 runs (14 atoms): 10 s (3×3×3 k-mesh) and 23 s (5×5×5 k-mesh) on 4 vCPUs (Intel Xeon).", "Our DFT code, r²SCAN single point with band energies, 2 runs (14 atoms, 3×3×3 k-mesh): 20 s (bands at 9 k-points) and 23 s (bands at 22 k-points) on 4 vCPUs (Intel Xeon).", "Our DFT code, HSE06 single point with band energies (14 atoms, 3×3×3 k-mesh, bands at 1 k-point): 30 s on 16 vCPUs (AMD EPYC).", "Our DFT code, r²SCAN single point with band energies (14 atoms, 4×4×4 k-mesh, bands at 4 k-points): 19 s on 4 vCPUs (Intel Xeon).", "Our DFT code, r²SCAN DFPT Γ-point phonons, permittivity and Born charges with their ground state (14 atoms, 4×4×4 k-mesh, further k-points of its own for the field's response): 45 s on 16 vCPUs (AMD EPYC).", "pydefect, finite-size charge corrections, 15 runs: 2 to 3 s each on 4 vCPUs, summing to 38 s.", "Its runs, timed or not, include those on the perfect crystal, and any on an element, but not those behind its hull of competing phases."]}}